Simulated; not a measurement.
{"formula": "KAsO3", "space_group": "Pbcn", "property": "relaxed structure and formation energy", "method": {"name": "r²SCAN", "program": "dft", "known_error": "On oxides and halides in our tests, it missed measured formation enthalpies by 0.07 eV per atom and volumes by 1% on average. Its competing phases and elements may have used any of our builds. Put on one zero, their energies agreed within 0.13 meV per atom in nine of ten, but about one magnetic run in fifty ended in another state."}, "notes": ["A learned potential took the relaxation's first steps, and DFT finished it. No distortion of lower symmetry was looked for, except any that an order of spins or orbitals brings, so the crystal may be unstable against one.", "The hull is built from a list of measured and predicted phases of these elements, in the same method. Most of those were relaxed by a learned potential and then loosely by DFT, which in a few left the potential's cell as it was.", "A label such as K1 counts that element's sites, in the structure's order.", "The formation energy is relative to bcc K, black As (not its usual form) and O₂ molecules.", "The gap in r²SCAN is typically 20 to 30% too narrow, by our tests."], "values": {"formation_energy_eV_per_atom": -1.671, "energy_above_hull_meV_per_atom": 0, "cohesive_energy_eV_per_atom": 4.12, "band_gap_eV": 4.12, "gap_is_direct": true, "least_direct_gap_eV": 4.12, "density_g_per_cm3": 3.35, "volume_Å3_per_atom": 16.04, "magnetic_order": "none", "dimensions_of_bonding": 3, "is_polar": false, "nearest_neighbours_Å": {"As–O": 1.63, "K–O": 2.76}, "neighbours": {"K1": "8 O at 2.76 to 2.85 Å [KO₈ cube]", "K2": "8 O at 2.76 to 3.08 Å", "As": "4 O at 1.63 to 1.79 Å [AsO₄ tetrahedron, angles 95 to 124°]", "O1": "1 As at 1.64 Å and 4 K (2 at 2.81, 1 at 2.83 and 1 at 2.85 Å)", "O2": "1 As at 1.63 Å and 3 K (2 at 2.76 and 1 at 3.08 Å)", "O3": "2 As at 1.78 and 1.79 Å (127° apart) and 1 K at 2.80 Å"}, "shortest_distances_of_other_pairs_Å": {"K–K": 3.37}, "lowest_mixture_of_other_formulas": [{"formula": "K5As3O10", "space_group": "P2_12_12_1", "share_of_atoms": 0.6, "formation_energy_eV_per_atom": -1.796, "structure_is_from": "the Materials Project"}, {"formula": "KAs3O8", "space_group": "C2/c", "share_of_atoms": 0.4, "formation_energy_eV_per_atom": -1.422, "structure_is_by_analogy": true}], "energy_above_that_mixture_meV_per_atom": -24}, "measured": ["Measured at 100 K: a = 11.325 Å, b = 11.425 Å and c = 4.882 Å (Stöger and Dušek, Crystal Growth & Design, 2014; COD 4511758). The relaxed volume is 1.6% larger. In the measured cell, the relaxed fractional coordinates put every atom within 0.01 Å of its measured place.", "Measured: volume 15.79 Å³/atom (100 K, diffraction)."], "structure": {"cell": {"a": 11.373, "b": 11.504, "c": 4.904}, "sites": [["K", "4c", 0, 0.1098, 0.25], ["K", "4c", 0, 0.6896, 0.25], ["As", "8d", 0.2304, 0.4114, 0.2192], ["O", "8d", 0.1263, 0.1002, 0.7475], ["O", "8d", 0.1393, 0.3058, 0.2891], ["O", "8d", 0.1865, 0.4582, 0.8895]], "relaxed_in": "r²SCAN", "before_relaxation": {"source": "a measured one from the Crystallography Open Database", "space_group": "Pbcn", "cell": {"a": 11.325, "b": 11.425, "c": 4.882}, "sites": [["K", "4c", 0, 0.11, 0.25], ["K", "4c", 0, 0.6893, 0.25], ["As", "8d", 0.2304, 0.4113, 0.22], ["O", "8d", 0.1259, 0.1003, 0.7489], ["O", "8d", 0.1389, 0.3054, 0.2891], ["O", "8d", 0.1864, 0.4589, 0.8903]]}}, "notes_on_the_results": {"notes": ["Through its 4 O, As shares corners with 2 As (As–O–As 127°). That count leaves out K.", "Another structure of this formula, in space group P2_1/c, lies 2 meV per atom above the crystal, which counts as a tie, and its volume is about 9% larger.", "The relaxed crystal is itself among the listed phases, one from the Materials Project, and the Materials Project or the COD lists a sample in its space group.", "No moments survive from a start with parallel spins.", "The band gap is direct, at Γ."]}, "run_times": {"relaxation_and_ground_state": ["The learned potential PET-MAD, first guess at the structure, which DFT may not use (40 atoms): 15 s on 4 vCPUs (Intel Xeon).", "r²SCAN single point, 2 runs (40 atoms): 10 s (16 k-points, spin-polarised) and 29 s (72 k-points) on 16 vCPUs.", "r²SCAN relaxation (40 atoms, 16 k-points, 6 steps): 19 s on 16 vCPUs (Intel Xeon).", "r²SCAN single point with band energies, 2 runs (40 atoms, 16 k-points): 11 s (bands at 9 k-points) and 25 s (bands at 51 k-points) on 16 vCPUs (AMD EPYC).", "Together these used 26 vCPU-minutes."]}}